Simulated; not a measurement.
{"material": "ZnO with Mg on 16.7% of the cation sites, as a (0001) film at +3% biaxial strain", "wanted": "its permittivity, stiffness and piezoelectric constants", "series": ["ZnO with 8 Mg on cation sites, in a cell of 48 formula units, as a film: the strain changes", "ZnO with n Mg on cation sites, in a cell of 48 formula units, as a film at +3% strain: the number n changes"], "method": "Plane-wave PAW DFT in our DFT code, at 0 K, in a neutral periodic cell of 48 formula units, Zn40Mg8O48, with a smooth cutoff centred at 570 eV (510 in HSE06). Structures were searched with the learned potential PET-MAD, and relaxed on the forces of r²SCAN+rVV10. The cations are in one fixed quasi-random arrangement. The film is a bulk cell with no surfaces, whose plane is held at this strain from the same composition's stress-free wurtzite phase (positive is tensile). Its height is free. Values in r²SCAN, PBEsol and LDA are each relaxed again in that functional, on its own lattice. Gaps are between the last filled and the first empty level on four k-points that include Γ, after a search for lower electronic states, and HSE06's are on the r²SCAN+rVV10 structures. Optical permittivities and Born charges are by perturbation theory, on k-points that our DFT code refines. The ions' harmonic response, the stiffness and the Berry phases are by finite differences on a shifted 2×2×2 k-mesh.", "definitions": "Permittivities are relative and at fixed strain, stiffnesses are at fixed field, and piezoelectric constants are the proper ones. All are those of one domain, with no part from moving walls, hopping defects or a change of phase. Axis 3 is c, from a cation to the anion that it bonds along c, and the tensors are averaged about it. d33f = e33/C33 and e31f = e31 − e33·C13/C33 are a clamped film's, kt² = e33²/(e33² + ε₀·ε33·C33), and the sound speed is the longitudinal one at open circuit. Stiffnesses are the slopes of the stress in the strained state, and C13 is that of σ3. The effective polar frequency is that at which one vibration with all the Born charges' strength would give the ions' part of the permittivity. The shifts are means along axis 3, for a field or a strain along it, and linearity is tested only there. Coordinations are Hoppe's effective ones.", "known_errors": ["Mean errors of r²SCAN+rVV10 against measurements at room temperature, with marks that were set beforehand: undoped wurtzites' stiffness, 5% on 15 values (mark 10%); undoped wurtzites' piezoelectric constants, 17% on 6 values (mark 20%); undoped wurtzites' static permittivity, 8% on 5 values (mark 15%); d33 in wurtzite alloys other than AlScN, 57% on 4 values (mark 30%), which misses; their gain in d33, 37% on 6 changes with doping (mark 50%); wurtzites' optical permittivity, 12% on 11 values (mark 10%) and 37% on 5 changes with doping (mark 50%), which misses.", "For ZnO and its alloys alone, the sizes were off by these amounts: static permittivity +12 to +18% (2 values); constants e +9 to +43% (3 values); constants d +71 to +122% (2 values); stiffness −19 to +14% (5 values); optical permittivity +13 to +20% (7 values).", "Most alloys' measured values are films' or resonators', and laboratories differ by up to about half, so that error may not all be the method's. Strained films, GaN's piezoelectric constants and hosts other than AlN, GaN and ZnO weren't checked against measurements.", "Against denser k-meshes, in three alloys, the semilocal permittivities, stiffnesses and e33 moved by 0.2% at most, and the shears' e by under 2%.", "In 8 polar cells VASP, along our DFT code's patterns of shifts, differed on average by 12.6% in the ions' part of ε33, 1.2% in e33 and 0.3% in C33.", "In 12 nitride alloys, the standard deviation between two or three quasi-random arrangements was 0 to 8% in e33, 1 to 12% in d33f and 0 to 5% in ε33."], "phases": {"wurtzite": {"static_permittivity_33": {"r²SCAN+rVV10": 9.93, "r²SCAN": 9.95, "PBEsol": 10.87, "LDA": 10.23}, "static_permittivity_11": {"r²SCAN+rVV10": 8.43, "r²SCAN": 8.59, "PBEsol": 9.47, "LDA": 8.86}, "optical_permittivity_33": {"r²SCAN+rVV10": 4.04, "r²SCAN": 4.0, "PBEsol": 4.66, "LDA": 4.51}, "optical_permittivity_11": {"r²SCAN+rVV10": 4.03, "r²SCAN": 4.0, "PBEsol": 4.63, "LDA": 4.49}, "e33_C_per_m2": {"r²SCAN+rVV10": 2.01, "r²SCAN": 1.91, "PBEsol": 1.88, "LDA": 1.97}, "e31_C_per_m2": {"r²SCAN+rVV10": -0.49, "r²SCAN": -0.44, "PBEsol": -0.43, "LDA": -0.49}, "e15_C_per_m2": {"r²SCAN+rVV10": -0.38, "r²SCAN": -0.36, "PBEsol": -0.36, "LDA": -0.4}, "d33f_pm_per_V": {"r²SCAN+rVV10": 14.45, "r²SCAN": 13.43, "PBEsol": 13.49, "LDA": 12.98}, "e31f_C_per_m2": {"r²SCAN+rVV10": -2.03, "r²SCAN": -1.8, "PBEsol": -1.75, "LDA": -1.92}, "thickness_coupling_kt2_percent": {"r²SCAN+rVV10": 24.8, "r²SCAN": 22.5, "PBEsol": 20.9, "LDA": 22.0}, "C33_GPa": {"r²SCAN+rVV10": 139, "r²SCAN": 142, "PBEsol": 140, "LDA": 152}, "C11_GPa": {"r²SCAN+rVV10": 199, "r²SCAN": 196, "PBEsol": 189, "LDA": 207}, "C12_GPa": {"r²SCAN+rVV10": 115, "r²SCAN": 108, "PBEsol": 104, "LDA": 117}, "C13_GPa": {"r²SCAN+rVV10": 107, "r²SCAN": 101, "PBEsol": 98, "LDA": 110}, "C44_GPa": {"r²SCAN+rVV10": 48, "r²SCAN": 48, "PBEsol": 45, "LDA": 47}, "sound_speed_along_c_km_per_s": {"r²SCAN+rVV10": 5.98, "r²SCAN": 5.99, "PBEsol": 5.87, "LDA": 6.05}, "gap_eV": {"r²SCAN+rVV10": 1.64, "r²SCAN": 1.68, "PBEsol": 1.12, "LDA": 1.23, "HSE06": 2.96}, "lattice_constants_A": {"r²SCAN+rVV10": [3.329, 4.99], "r²SCAN": [3.338, 5.015], "PBEsol": [3.333, 5.02], "LDA": [3.291, 4.957]}, "what_explains_them_in_r²SCAN+rVV10": {"c_over_a": 1.499, "mean_u": 0.3997, "least_and_most_buckling_of_a_column_A": [0.5, 0.51], "volume_per_cation_site_A3": 23.94, "density_g_per_cm3": 5.17, "by_element": {"Zn": {"coordination": 4.0, "bond_A": 1.989, "bader_charge_e": 1.28, "born_charge_11_33_e": [2.09, 2.1], "shift_against_O_pm_per_MV_per_cm": 0.37, "shift_against_O_pm_per_percent_of_strain": 1.68}, "Mg": {"coordination": 4.0, "bond_A": 1.983, "bader_charge_e": 1.74, "born_charge_11_33_e": [1.9, 2.03], "shift_against_O_pm_per_MV_per_cm": 0.37, "shift_against_O_pm_per_percent_of_strain": 2.18}, "O": {"coordination": 4.0, "bond_A": 1.988, "bader_charge_e": -1.36, "born_charge_11_33_e": [-2.06, -2.09]}}, "mean_stress_in_the_plane_GPa": 5.7, "effective_polar_frequency_11_33_per_cm": [402, 353], "ions'_part_of_the_permittivity_33": {"linear": 5.89, "between fields of ±1 MV/cm": 5.89}, "with_the_ions_clamped": {"e33_C_per_m2": -0.47, "C33_GPa": 259}, "ions'_part_of_e33_C_per_m2": {"linear": 2.48, "between strains of ±0.5%": 2.48}}}}, "changes": {"from": "ZnO with Mg on 16.7% of the cation sites, as a (0001) film at 0% biaxial strain", "the wurtzite phase's static permittivity along c": {"r²SCAN+rVV10": 1.13, "r²SCAN": 1.03, "PBEsol": 1.08, "LDA": 1.06, "methods_agree_on_the_sign": "yes"}, "the wurtzite phase's e33, in C/m²": {"r²SCAN+rVV10": 0.64, "r²SCAN": 0.6, "PBEsol": 0.58, "LDA": 0.6, "methods_agree_on_the_sign": "yes"}, "the wurtzite phase's d33 with its plane clamped, in pm/V": {"r²SCAN+rVV10": 7.92, "r²SCAN": 7.16, "PBEsol": 7.11, "LDA": 6.84, "methods_agree_on_the_sign": "yes"}, "the wurtzite phase's thickness coupling kt², in %": {"r²SCAN+rVV10": 14.5, "r²SCAN": 13.0, "PBEsol": 12.2, "LDA": 12.6, "methods_agree_on_the_sign": "yes"}, "the wurtzite phase's C33, in GPa": {"r²SCAN+rVV10": -72, "r²SCAN": -68, "PBEsol": -64, "LDA": -71, "methods_agree_on_the_sign": "yes"}}, "r²SCAN+rVV10_structure_of_the_wurtzite_phase": {"cell_A": [[9.986, 0.0, 0.0], [0.0, 11.53, 0.0], [0.0, 0.0, 9.981]], "fractional_positions": {"Zn": "0.0000 0.9998 0.9992; 0.1667 0.2497 0.9991; 0.9994 0.1665 0.2499; 0.1656 0.4165 0.2497; 0.9996 0.9996 0.4996; 0.1665 0.2503 0.5000; 0.0001 0.1674 0.7493; 0.1690 0.4174 0.7496; 0.0017 0.5006 0.9999; 0.1659 0.7505 0.9999; 0.0002 0.6673 0.2500; 0.1644 0.9164 0.2499; 0.9989 0.4987 0.5002; 0.1658 0.7508 0.5005; 0.0000 0.6670 0.7486; 0.1668 0.9172 0.7498; 0.3332 0.9999 0.0028; 0.5006 0.2508 0.0002; 0.3332 0.1683 0.2499; 0.5021 0.4161 0.2528; 0.5002 0.2490 0.4997; 0.3339 0.1650 0.7503; 0.3343 0.4989 0.0042; 0.4983 0.7514 0.0004; 0.5022 0.9162 0.2506; 0.5011 0.7499 0.5009; 0.4981 0.9159 0.7498; 0.8329 0.2488 0.9998; 0.6676 0.1648 0.2503; 0.6669 0.9991 0.5025; 0.8333 0.2507 0.5002; 0.6663 0.1677 0.7496; 0.8338 0.4177 0.7524; 0.6646 0.4993 0.0006; 0.8353 0.7508 0.0002; 0.8330 0.9167 0.2499; 0.6691 0.5006 0.5012; 0.8324 0.7493 0.4996; 0.6671 0.6670 0.7521; 0.8349 0.9160 0.7498", "Mg": "0.3332 0.0001 0.4971; 0.4991 0.4164 0.7478; 0.3327 0.6691 0.2500; 0.3320 0.5001 0.4980; 0.3323 0.6658 0.7509; 0.6665 0.9999 0.9972; 0.8330 0.4160 0.2474; 0.6662 0.6672 0.2474", "O": "0.9993 0.0003 0.1991; 0.1661 0.2501 0.1989; 0.9998 0.1666 0.4499; 0.1659 0.4165 0.4496; 0.0001 0.0005 0.6995; 0.1674 0.2500 0.7002; 0.0000 0.1666 0.9490; 0.1679 0.4168 0.9500; 0.9997 0.5004 0.1995; 0.1662 0.7504 0.1993; 0.9997 0.6661 0.4503; 0.1661 0.9169 0.4495; 0.0004 0.4997 0.7003; 0.1669 0.7503 0.7005; 0.0003 0.6667 0.9485; 0.1672 0.9171 0.9498; 0.3333 0.0001 0.2035; 0.5009 0.2501 0.2002; 0.3331 0.1669 0.4495; 0.5006 0.4169 0.4537; 0.3330 0.9995 0.6958; 0.4996 0.2496 0.6998; 0.3338 0.1662 0.9504; 0.4991 0.4167 0.9467; 0.3342 0.5007 0.2048; 0.4995 0.7502 0.2000; 0.3330 0.6672 0.4492; 0.5007 0.9167 0.4506; 0.3340 0.5008 0.6964; 0.4995 0.7489 0.7010; 0.3327 0.6656 0.9504; 0.4990 0.9173 0.9496; 0.6670 0.9995 0.1959; 0.8331 0.2494 0.1997; 0.6671 0.1655 0.4502; 0.8332 0.4163 0.4462; 0.6667 0.9997 0.7032; 0.8333 0.2511 0.7000; 0.6664 0.1667 0.9495; 0.8335 0.4168 0.9531; 0.6666 0.5001 0.2001; 0.8335 0.7501 0.1999; 0.6665 0.6664 0.4464; 0.8329 0.9164 0.4499; 0.6670 0.5003 0.7013; 0.8329 0.7497 0.6993; 0.6666 0.6672 0.9530; 0.8335 0.9168 0.9494"}}, "run_times": ["one phase's search with PET-MAD, and its r²SCAN+rVV10 relaxations in our DFT code (96 atoms): 92 s on 4 vCPUs (AMD EPYC).", "one phase's search with PET-MAD, and its r²SCAN+rVV10 relaxations in our DFT code (96 atoms): 80 s on 8 vCPUs (AMD EPYC).", "one phase's r²SCAN+rVV10 relaxations in our DFT code as a clamped film, with starts and steps from PET-MAD (96 atoms): 123 s on 8 vCPUs (AMD EPYC).", "r²SCAN+rVV10 relaxations and responses to fields and strains, for 1 phase, in our DFT code (96 atoms): 102 s on one H200.", "the phases relaxed again in r²SCAN, in our DFT code, with steps from PET-MAD (96 atoms): 82 s on 8 vCPUs (AMD EPYC).", "r²SCAN relaxations and responses to fields and strains, for 1 phase, in our DFT code (96 atoms): 81 s on one H200.", "the phases relaxed again in PBEsol, in our DFT code, with steps from PET-MAD (96 atoms): 78 s on 8 vCPUs (AMD EPYC).", "PBEsol relaxations and responses to fields and strains, for 1 phase, in our DFT code (96 atoms): 81 s on one H200.", "the phases relaxed again in LDA, in our DFT code, with steps from PET-MAD (96 atoms): 84 s on 8 vCPUs (AMD EPYC).", "LDA relaxations and responses to fields and strains, for 1 phase, in our DFT code (96 atoms): 74 s on one H200.", "HSE06 single points in our DFT code, with a search for lower electronic states (96 atoms): 11 s on one H200."]}